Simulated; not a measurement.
{"fragment": "NH2NH", "formula": "H3N2", "covered_by": "NH*, 6 in the cell, or 5.9 a nm²", "face": "Ru(0001)", "about": "Part of a network of reactions for the thermal atomic layer deposition of Ru on itself. The slab was cut from the crystal at rev-vdW-DF2's lattice (a = 2.711, c = 4.276 Å), and is 6.4 Å thick, with its lowest 50% of atoms held. In rev-vdW-DF2's tests of this slab with Cl, CO and an adatom, a finer k-mesh than the energies' moved an energy of adsorption by up to 0.01 eV (0.5%), a wider cell (where the site was the same) by 0.01 eV (0.6%), and more held layers by 0.07 eV (3.3%), where the percentages are of those energies' mean size.", "method": "Plane-wave PAW DFT in our DFT code. rev-vdW-DF2 made the structures and vibrations, from starts that learned potentials proposed, and r²SCAN+rVV10, optB88-vdW and RPBE are single points on those structures. optB88-vdW is close kin to rev-vdW-DF2, so their agreement shows little. RPBE has no dispersion, so it binds large fragments too weakly, to the slab and to each other. A star marks what is adsorbed. Energies are electronic, with no zero-point energy unless they say so. PET-MAD ran with D3 dispersion. The slab is Ru64, with its lowest 32 atoms held, in a cell of 1.02 nm² by 22.5 Å, with a dipole correction. Its k-mesh is 2×2 shifted for structures and 3×3 shifted for energies, which are extrapolated from a Gaussian smearing of 0.2 eV. Each energy had a search for lower electronic states. rev-vdW-DF2's also tested for a magnet, and the other methods have spin only where it found one. In a bond or a structure the slab's atoms are marked (s) and the layer's (l), and z is from the slab's highest atom under the layer alone. Atoms count as bonded within 1.22 times the sum of their covalent radii plus 0.1 Å, and hollows of different stacking aren't told apart. Wavenumbers are with the slab held still, so by the reduced mass the stretch of a bond to one of its atoms is too low, by up to about half where that atom is much the lighter. The layer is held still too, so the stretch of a heavy atom's bond to one of its light atoms can be several times too low. The layer's copies are spectators, and whatever the equation names is added to them. Every structure has that same count, which stay whole on the slab but are arranged anew, and its energy is taken against the layer alone, as its own search arranged it, which needn't be the lowest way. What is added can squeeze the spectators into the rest of a small cell, which can cost more than on a wide face at this coverage. Only a metal atom that is added, bare or in a complex, may bond to spectators, and not if one of its ligands is their like. Any other bond to one counts as another species, and so as another step. Whether such a layer would form, or last at a process's temperature, isn't tested here.", "the_layer_alone_in_rev-vdW-DF2": {"copies_by_their_bonds": {"N to 3 Ru": 6}}, "known_errors": ["Against 9 binding energies of H, O and small molecules on Ru, Rh and Ir, derived from measurements, the mean absolute error was 0.33 eV (29% of the mean size) in rev-vdW-DF2, 0.49 (43%) in r²SCAN+rVV10, 0.33 (29%) in optB88-vdW and 0.29 (25%) in RPBE. In rev-vdW-DF2, all of them were too strong. RPBE's error is mostly that of NH₃ and two alkanes, which it binds too weakly or not at all. In rev-vdW-DF2, 7 differences between them of over 0.2 eV (0.61 on average) were 25% off, and 100% had the right sign. So rev-vdW-DF2 missed our pass mark (0.2 eV and 25%, with differences under 50% off and 85% right in sign). Trends between faces are barely tested. No measured case had a halogen, a precursor or a large ligand, or was on Mo or a compound.", "That check is of clean faces. Among spectators only two values were checked, water's binding among O on Ru and CO's barrier to burning among O on Rh (with 0.44 of a layer, against the measured 0.5), and the mean absolute error was 0.18 eV (20% of the mean size) in rev-vdW-DF2, 0.33 (37%) in r²SCAN+rVV10, 0.18 (21%) in optB88-vdW and 0.27 (30%) in RPBE. These are too few for a pass.", "A lower arrangement may exist. A fragment that is no step's reactant has seldom had such a start.", "Of 161 random states and tops on covered faces, a search twice as long from another seed found one lower by over 0.1 eV for 29 (18%), by 1.12 eV at most, and only a higher one for 25. It found one for 1 of the 2 that had none.", "In 14 random cases with no spin in the narrower cells, VASP's r²SCAN+rVV10 gave the saddles' heights over their two ends within 0.008 eV of this program's on average (1.0% of their mean size), and 0.04 eV at worst."], "search": "The learned potential PET-MAD relaxed 56 starts, and then 32 changes to the lowest. Some were set aside, as a spectator broke up (2 starts). Another learned potential relaxed the lowest again. DFT relaxed 4 of the proposed structures.", "reaction": "2 NH3(g) → NH2NH* + 1.5 H2(g)", "its_energy_eV": {"covered": {"rev-vdW-DF2": 0.58, "r²SCAN+rVV10": 0.63, "optB88-vdW": 0.62, "RPBE": 1.76, "range": "1.18 eV, 131% of their mean size (0.05 eV without RPBE)", "signs": "agree"}, "clean": {"rev-vdW-DF2": 0.04, "r²SCAN+rVV10": 0.05, "optB88-vdW": 0.08, "RPBE": 1.09}}, "rise_from_the_clean_face_eV": {"rev-vdW-DF2": 0.54, "r²SCAN+rVV10": 0.58, "optB88-vdW": 0.54, "RPBE": 0.68, "range": "0.14 eV, 24% of their mean size (0.04 eV without RPBE)", "signs": "agree"}, "in_rev-vdW-DF2": {"bonded": "N to 2 Ru; N to 1 Ru", "bonded_on_the_clean_face": "N to 2 Ru; N to 1 Ru", "bonds_to_the_slab_Å": {"N1–Ru(s)": [2.13, 2.14], "N3–Ru(s)": [2.18]}, "own_bonds_Å": {"N1–H2": 1.03, "N1–N3": 1.45, "N3–H4": 1.03, "N3–H5": 1.03}, "bader_charge_e": -0.31, "bader_charges_e": {"N1": -0.7, "H2": 0.34, "N3": -0.68, "H4": 0.36, "H5": 0.36}, "work_function_eV": {"the_layer_alone": 3.56, "with_it": 2.97}, "wavenumbers_cm-1": "194 223 339 378 472 597 670 881 1000 1184 1269 1522 3252 3298 3356", "to_the_nearest_spectators_Å": ["H4–N(l) 2.83", "H5–N(l) 2.91", "H5–N(l) 3.53"], "structure_Å": "N1 0.00 0.00 1.54; H2 0.03 0.62 2.36; N3 0.01 -1.40 1.90; H4 0.87 -1.66 2.39; H5 -0.84 -1.67 2.42; Ru(s) -1.30 0.30 -0.13; Ru(s) 1.30 0.28 -0.12; Ru(s) -0.02 -2.02 -0.20; N(l) 2.61 -3.52 1.16; N(l) -2.61 -3.61 1.16; N(l) -4.12 -1.25 1.18"}, "run_times": ["a search for a fragment's layers with the learned potential PET-MAD (104 atoms): 1,012 s on 16 vCPUs (AMD EPYC).", "anneals by molecular dynamics, and relaxations with a learned potential, and not DFT (76 atoms): 72 s on one shared H100.", "relaxations with a learned potential, and not DFT, 2 runs (76 to 81 atoms): 1 s each on one shared H100.", "rev-vdW-DF2 relaxation of a slab in our DFT code, 9 runs (76 to 81 atoms): 35 to 78 s each on 16 vCPUs (AMD EPYC, Intel Xeon).", "rev-vdW-DF2 single point on a slab in our DFT code, with a search for lower electronic states, 3 runs (76 to 81 atoms): 16 to 337 s each on 16 vCPUs (AMD EPYC, Intel Xeon).", "a search for a fragment's poses with the learned potential PET-MAD (69 atoms): 149 s on 16 vCPUs (AMD EPYC).", "a search for a fragment's poses among spectators with the learned potential PET-MAD (81 atoms): 145 s on 16 vCPUs (AMD EPYC).", "r²SCAN+rVV10 single point on a slab in our DFT code, with a search for lower electronic states, 2 runs (76 to 81 atoms): 106 to 170 s each on 16 vCPUs (AMD EPYC).", "optB88-vdW single point on a slab in our DFT code, with a search for lower electronic states, 2 runs (76 to 81 atoms): 42 to 50 s each on 16 vCPUs (AMD EPYC).", "RPBE single point on a slab in our DFT code, with a search for lower electronic states, 2 runs (76 to 81 atoms): 30 to 40 s each on 16 vCPUs (AMD EPYC, Intel Xeon).", "rev-vdW-DF2 force constants of an adsorbate by finite differences in our DFT code (81 atoms): 635 s on 16 vCPUs (Intel Xeon)."]}